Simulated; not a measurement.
{"formula": "BaNiPdAs2", "space_group": "I-4m2", "property": "Bader charges", "method": {"name": "r²SCAN, with Bader's analysis of the density", "program": "our DFT code", "known_error": "In our tests on over 100 crystals, our DFT code's and VASP's mean charges of an element differed by 0.01 e in the median, and by about 0.3 e at most, in perchlorates, where our DFT code's match a calculation with all the electrons."}, "notes": ["A Bader charge is not an oxidation state: in a salt it's usually smaller, and in an alloy it also counts how the atoms share the space.", "Our own script averages the atoms' charges, and gives any maximum of the density on a bond between two like atoms of a non-metal or metalloid to those atoms.", "Electrons between the atoms, as in an electride, count as an atom's unless the density has a maximum there."], "values": {"mean_charges_e": {"Ba": 1.33, "Ni": 0.08, "Pd": -0.32, "As": -0.55}, "mean_basin_volumes_Å3": {"Ba": 26.5, "Ni": 14.3, "Pd": 19.0, "As": 23.7}}, "structure": {"cell": {"a": 4.264, "c": 11.798}, "sites": [["Ba", "2a", 0, 0, 0], ["Ni", "2c", 0, 0.5, 0.25], ["Pd", "2d", 0, 0.5, 0.75], ["As", "4e", 0, 0, 0.3498]], "relaxed_in": "r²SCAN", "starting_structure": "a calculated one from the Alexandria database"}, "ground_state": {"method": "r²SCAN", "program": "our DFT code", "energy_above_hull_meV_per_atom": 57, "magnetic_order": "none"}, "run_times": {"this_property": ["Our DFT code, r²SCAN single point with Bader charges (5 atoms, 864 k-points): 40 s on 4 vCPUs (Intel Xeon)."]}}